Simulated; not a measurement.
{"formula": "Tl2ZnPu3O12", "space_group": "C2/m", "property": "magnetic ground state among collinear orders", "method": {"name": "r²SCAN", "program": "dft", "known_error": "On compounds of Ce, Yb and the actinides in our tests, it told rightly whether a magnet has a net moment or is an antiferromagnet in 29 of 41, and gave moments to 30 of 43 that have no magnetic order."}, "notes": ["The moments are spins alone, and a site's is that within a sphere whose radius is about 0.4 of its atom's shortest bond.", "A label such as Pu2 counts that element's sites, in the structure's order.", "The values with spin–orbit coupling rest on a further run, with no atom moved and the spins started along c. All the others leave it out. A small change in an actinide's spin doesn't show that the coupling matters little.", "A partly filled 5f shell has several states in r²SCAN, and a calculation can end in one that is up to 0.1 eV per atom above the lowest, with another gap and another ranking of the magnetic orders. An order of the 5f electrons can distort a crystal far more here than it really does: in our tests it strained a cubic one by 3.5%.", "The moments on plutonium are the spins alone, without the orbital moment, which opposes the spin and is usually as large or larger. The real moments on plutonium, and their order, may be quite different, or they may vanish.", "r²SCAN puts the filled 5f levels of plutonium too high and the empty ones too low, so the real gap may be much wider than r²SCAN's, as it was by 1.5 to 2 eV in our tests of three dioxides.", "With spin–orbit coupling a gap in r²SCAN is usually too narrow, so it needn't be nearer the real one than the gap without."], "caution": "Some of these results are doubtful; see the notes after them.", "structure": {"cell": {"a": 12.485, "b": 7.873, "c": 7.294, "beta": 120.6}, "sites": [["Tl", "4i", 0.3387, 0, 0.5037], ["Zn", "2a", 0, 0, 0], ["Pu", "2c", 0, 0, 0.5], ["Pu", "4e", 0.25, 0.25, 0], ["O", "4i", 0.0659, 0, 0.325], ["O", "4i", 0.3165, 0, 0.0693], ["O", "8j", 0.1285, 0.1861, 0.0602], ["O", "8j", 0.1324, 0.2011, 0.6825]], "relaxed_in": "r²SCAN", "starting_structure": "a calculated one from the Alexandria database"}, "values": {"magnetic_order": "antiferromagnetic", "kind_of_order_is_decided_in_this_method": false, "net_moment_μB_per_formula_unit": 0.0, "site_moments_μB": {"Pu2": [1.06, -1.06], "Pu1": [1.76, -1.76], "O1": [0.09, -0.09], "O3": [0.05, -0.05], "O4": [0.08, -0.08, 0.02, -0.02]}, "with_spin_orbit": {"sizes_of_spin_moments_μB": {"Pu": {"from": 0.98, "to": 1.6}}}, "without_it_on_the_same_k_points": {"sizes_of_spin_moments_μB": {"Pu": {"from": 1.06, "to": 1.76}}}, "list_of_orders_from_another_structure_or_filling": [{"order": "spins opposed in none of the Pu–Pu pairs at 3.89 Å, all at 6.19 Å and none at 6.74 Å", "energy_meV_per_magnetic_atom": -1.5}, {"order": "parallel spins", "energy_meV_per_magnetic_atom": 0}, {"order": "spins opposed in 2/3 of the Pu–Pu pairs at 3.89 Å, 1/3 at 6.19 Å and 2/3 at 6.74 Å", "energy_meV_per_magnetic_atom": 7.1}, {"order": "spins opposed in 2/3 of the Pu–Pu pairs at 3.89 Å, 2/3 at 6.19 Å and 2/3 at 6.74 Å", "energy_meV_per_magnetic_atom": 7.1}, {"order": "the ground state's order (spins opposed in 2/3 of the Pu–Pu pairs at 3.89 Å, 1/3 at 6.19 Å and 1/3 at 6.74 Å)", "energy_meV_per_magnetic_atom": 27}]}, "ground_state": {"method": "r²SCAN", "program": "dft", "energy_above_hull_meV_per_atom": 124}, "notes_on_the_results": {"notes": ["The lowest orders lie so close that the rougher and the final runs rank them differently, so the kind of order isn't decided.", "By their coarse meshes of k-points, the list's energies can be several meV off.", "The runs in the list of orders had another structure, spin state or filling of the orbitals than the ground state, so their energies don't measure the coupling of its spins.", "The crystal's relaxation began in space group R-3m with 18 atoms in the primitive cell, and didn't keep that symmetry.", "Spins are opposed in half of the Pu1–Pu2 pairs at 3.91 Å and in all of the Pu2–Pu2 pairs at 3.94 Å. The spins form (010) layers 2.0 Å apart, two up and two down.", "This is the lowest state found from seven collinear starts. The list's distances and energies, per Pu, are from rougher runs with fewer k-points, on the structure to which parallel spins first relaxed. With the two compared states relaxed and with the full k-points, this state lies 1.7 meV per Pu below parallel spins. The order that is lowest in the list has no final run to set against this one, so the pattern of the opposed spins is in doubt. The list leaves out further states, from +27 up. In the list, the state at 0 is a metal.", "This order ends lower than in the list, after a relaxation that strains the crystal by up to 1.1% and shifts atoms by up to 0.71 Å.", "Parallel spins gain 67 meV per Pu by a distortion that changes the crystal's symmetry, to which an opposed order led, and the comparison allows for that. Much of that gain may come from another filling of the f orbitals, and not from the atoms' moves.", "The ground state's band edges weren't searched for again with spin–orbit coupling, so its gap with that may be too wide."]}}